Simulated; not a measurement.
{"formula": "Bi2Sn3Se6", "space_group": "R-3m", "property": "Bader charges", "method": {"name": "r²SCAN+rVV10, with Bader's analysis of the density", "program": "our DFT code", "known_error": "In our tests on over 100 crystals, our DFT code's and VASP's mean charges of an element differed by 0.01 e in the median, and by about 0.3 e at most, in perchlorates, where our DFT code's match a calculation with all the electrons."}, "notes": ["Sites are numbered by element in the order of the structure's list, and are given only where an element's atoms differ by 0.05 e or more.", "A Bader charge is not an oxidation state: in a salt it's usually smaller, and in an alloy it also counts how the atoms share the space.", "Our own script averages the atoms' charges, and gives any maximum of the density on a bond between two like atoms of a non-metal or metalloid to those atoms.", "The values leave out spin–orbit coupling.", "The remaining notes are on the crystal's structure and ground state.", "Without spin–orbit coupling, the gap in r²SCAN+rVV10 of a compound of Pb, Bi or Po can be far wider than the real one, as it is in PbTe and Bi₂Te₃.", "With spin–orbit coupling a gap in r²SCAN+rVV10 is usually too narrow, so it needn't be nearer the real one than the gap without."], "structure": {"cell": {"a": 4.19, "c": 60.455}, "sites": [["Bi", "6c", 0, 0, 0.4522], ["Sn", "3a", 0, 0, 0], ["Sn", "6c", 0, 0, 0.2751], ["Se", "6c", 0, 0, 0.0867], ["Se", "6c", 0, 0, 0.1894], ["Se", "6c", 0, 0, 0.3623]], "relaxed_in": "r²SCAN+rVV10", "starting_structure": "a calculated one, made by putting other elements into a structure from the Materials Project or the Crystallography Open Database and relaxing it with the learned potential PET-OMat"}, "values": {"mean_charges_e": {"Bi": 1.08, "Sn": 0.93, "Se": -0.83}, "charges_of_unlike_sites_e": {"Se1": -0.91, "Se2": -0.65, "Se3": -0.92}, "mean_basin_volumes_Å3": {"Bi": 24.7, "Sn": 23.3, "Se": 31.2}}, "ground_state": {"method": "r²SCAN+rVV10", "program": "our DFT code", "energy_above_hull_meV_per_atom": 22, "magnetic_order": "none"}, "run_times": {"this_property": ["Our DFT code, r²SCAN+rVV10 single point with Bader charges (11 atoms, 169 k-points): 29 s on 4 vCPUs (AMD EPYC)."]}}